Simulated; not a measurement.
{"property": "core-level binding energies and their shifts (XPS)", "surface": "bare Mo(110)", "species": "What this step leaves on the surface.", "step": "Dissociative adsorption, on bare Mo(110): NH₃ dissociates at a bond to H", "equation": "NH₃ → NH₂* + H*", "notation": "A star marks what is bound to the surface.", "molecules": ["NH₃, ammonia"], "structure_from": "r²SCAN+rVV10 in our DFT code relaxed it, after a search with a learned potential. In that functional the step's energy is -2.13 eV, where a negative one is downhill. That doesn't show that the step occurs, and the product may have lower forms.", "series": ["Core levels after a step on several surfaces: NH₃ dissociates at a bond to H, changing the surface", "Core levels after a step on bare Mo(110): HY dissociates at a bond to H, changing the molecule HY"], "slab": "The slab was cut from the bulk crystal, with 4 atomic layers. The lowest 2 are held at the bulk's places. Here its cell has 64 Mo, N and 3 H in all, on 1.12 nm², which makes 0.89 of the added species per nm².", "definition": "A binding energy is the energy that takes one electron out of that atom's core shell, with the other electrons relaxed and the nuclei held, as in the main line of an X-ray photoelectron spectrum (XPS). It counts from the Fermi level. For a shift from a gas, the clean face's work function is added. A shift is this line less the other, so that a positive one is a higher binding energy. Its initial-state part is the change in the depth of the shell's Kohn–Sham level without a hole, and its final-state part is the rest, which is negative where the hole is better screened. Satellites, multiplets and vibrations are left out.", "method": "Plane-wave PAW DFT in VASP 6.6.1, in r²SCAN, RPBE and PBEsol, all on that one structure, with a cutoff of 450 eV, real-space projectors, Gaussian smearing of 0.15 eV, a Γ-centred 3×3 mesh, and the Coulomb kernel cut off across the vacuum. The PAW files are Mo_sv, N_GW and H. Each energy is the difference of two self-consistent total energies, with and without the hole (ΔSCF). The hole is spherical and has no spin, and the rest of the core is frozen. The runs have no spin. The electron goes to the Fermi level. Our own classical correction, for a charge and its mirror image with the calculated dipole, takes out the repulsion of the hole's periodic images. Charges are Bader's, from critic2, and count the hole's own. They're only a rough guide to a shift, since a hole makes its atom's basin swell, and the border between two atoms of one element moves easily. So a species' gain of Bader electrons overstates what the hole draws from the slab, most of all where its atom is bonded to the surface. A bond here is a distance within about 0.4 Å of the sum of two covalent radii.", "scale": "The calculation gives only differences, so each functional is made to match one measured line of each element, which no shift depends on: N 1s at 405.52 eV in NH3 gas (as given by Jana and Herbert, 2023); Mo 3d5/2 at 227.9 eV from the Fermi level in molybdenum (as given by the X-Ray Data Booklet).", "known_errors": "Our lab check was on faces of metals, clean and with atoms or small molecules. r²SCAN missed 19 measured shifts of the substrate's own top atoms by 0.07 eV on average, or 20% of their mean size (RPBE by 0.06 eV and PBEsol by 0.06 eV), and by 0.1 at most, and had the right sign in 15 of the 15 of 0.2 eV or more. It missed 34 binding energies by 0.20 eV on average, or 0.05% (RPBE by 0.26 eV and PBEsol by 0.27 eV), and by 0.7 at most. In a change of those from one species or surface to another it missed by 0.29 eV, or 23% of the changes' mean size. That met our own marks. On the molecules by which we chose the PAW files, r²SCAN's shifts differed on average from those of all-electron PySCF, whose whole core relaxes, by 0.04 eV for N (1%; 8 molecules; 0.02 eV in the final-state part alone) and 0.17 eV for Mo (3%; 4 molecules; 0.04 eV in the final-state part alone). In tests on Al, Cu or Ru, a line moved by 0.02 eV on average and 0.07 at most with the holes twice as far apart, at the same coverage (6 holes, in PBEsol); by 0.01 eV on average and 0.02 at most with a finer k-mesh (6 holes, in PBEsol); by 0.04 eV on average and 0.14 at most with a cutoff of 600 eV and exact projectors (6 holes, in r²SCAN). At the top of a tall species the holes' distance moved one by 0.11 eV. No thicker slab of a metal was tested. No shift of a surface species from a free molecule was checked against measurements, and such a one also has the error of the face's vacuum level. The lines are for this coverage, and include the field of the species in the other cells. In three PBEsol tests outside metals, a quarter of the coverage moved a line by 0.14 to 0.37 eV, or 14 to 27% of the species' change to the vacuum level. A line also depends on its structure: bonds 0.02 Å shorter moved one molecule's Hf 4f by 0.22 eV.", "substrate": {"about": "Its own lines are of a hole in a supercell of 64 atoms of the bulk crystal, at the slab's calculated lattice. The scales' crystals have lattices of their own, so even a pure metal's line can differ a little from the one that sets its scale.", "binding_energy_eV": {"Mo 3d5/2": {"r²SCAN": 227.9, "RPBE": 227.9, "PBEsol": 227.9}}, "clean_face's_work_function_eV": {"r²SCAN": 4.63, "RPBE": 4.45, "PBEsol": 4.74}, "work_function_with_the_species_in_r²SCAN_eV": 4.29}, "lines": [{"line": "N 1s", "atom": "N1", "which_is": "N in NH2, bonded to 2 H, and to 2 Mo of the surface", "atoms_like_it_with_itself": 1, "bond_lengths_ang": {"H": [1.02, 1.02], "surface Mo": [2.16, 2.17]}, "height_over_the_clean_face's_outermost_heavy_atom_ang": 1.8, "binding_energy_eV": {"r²SCAN": 398.01, "RPBE": 398.06, "PBEsol": 398.13}, "shifts": [{"from": "free NH3's N bonded to 3 H", "eV": {"r²SCAN": -2.88, "RPBE": -3.02, "PBEsol": -2.65}, "initial-state_part_in_r²SCAN_eV": 1.5, "final-state_part_in_r²SCAN_eV": -4.38}], "in_r²SCAN": {"bader_charge_without_and_with_the_hole_e": [-1.33, -1.35], "species'_gain_of_bader_electrons_with_the_hole": 0.51, "correction_for_the_hole's_images_already_included_eV": -0.01}}, {"line": "Mo 3d5/2", "atom": "Mo2", "which_is": "surface Mo bonded to H and 10 Mo, and to N of the species", "atoms_like_it_with_itself": 1, "bond_lengths_ang": {"H": [2.03], "Mo": "2.70 to 3.19", "species N": [2.17]}, "height_over_the_clean_face's_outermost_heavy_atom_ang": 0.1, "binding_energy_eV": {"r²SCAN": 227.9, "RPBE": 227.87, "PBEsol": 227.87}, "shifts": [{"from": "the substrate's own line", "eV": {"r²SCAN": 0.0, "RPBE": -0.03, "PBEsol": -0.03}, "initial-state_part_in_r²SCAN_eV": 0.13, "final-state_part_in_r²SCAN_eV": -0.13}], "in_r²SCAN": {"bader_charge_without_and_with_the_hole_e": [0.41, -0.04], "correction_for_the_hole's_images_already_included_eV": 0.0}}, {"line": "Mo 3d5/2", "atom": "Mo3", "which_is": "surface Mo bonded to H and 10 Mo", "atoms_like_it_with_itself": 2, "bond_lengths_ang": {"H": [1.92], "Mo": "2.65 to 3.15"}, "height_over_the_clean_face's_outermost_heavy_atom_ang": 0.0, "binding_energy_eV": {"r²SCAN": 227.74, "RPBE": 227.72, "PBEsol": 227.71}, "shifts": [{"from": "the substrate's own line", "eV": {"r²SCAN": -0.16, "RPBE": -0.18, "PBEsol": -0.18}, "initial-state_part_in_r²SCAN_eV": -0.06, "final-state_part_in_r²SCAN_eV": -0.1}], "in_r²SCAN": {"bader_charge_without_and_with_the_hole_e": [0.1, -0.35], "range_of_the_like_atoms'_initial-state_shifts_from_this_one_eV": [0.0, 0.06], "correction_for_the_hole's_images_already_included_eV": 0.0}}, {"line": "Mo 3d5/2", "atom": "Mo4", "which_is": "surface Mo bonded to 10 Mo, and to N of the species", "atoms_like_it_with_itself": 1, "bond_lengths_ang": {"Mo": "2.70 to 3.18", "species N": [2.16]}, "height_over_the_clean_face's_outermost_heavy_atom_ang": 0.1, "binding_energy_eV": {"r²SCAN": 227.83, "RPBE": 227.8, "PBEsol": 227.81}, "shifts": [{"from": "the substrate's own line", "eV": {"r²SCAN": -0.06, "RPBE": -0.09, "PBEsol": -0.09}, "initial-state_part_in_r²SCAN_eV": 0.05, "final-state_part_in_r²SCAN_eV": -0.11}], "in_r²SCAN": {"bader_charge_without_and_with_the_hole_e": [0.26, -0.18], "correction_for_the_hole's_images_already_included_eV": 0.0}}], "agreement_of_the_functionals": {"shifts_whose_sign_they_agree_on": 2, "shifts_whose_sign_they_disagree_on": 0, "other_shifts_within_0.1_eV_of_zero_in_one_or_more": 2, "their_mean_span": "0.11 eV, or 15% of the shifts' mean size"}, "clean_face's_top_atoms'_binding_energies_in_r²SCAN_eV": ["Mo bonded to 10 Mo, 0.0 Å deep: 227.71", "Mo bonded to 14 Mo, 2.1 Å deep: 228.03"], "structure": {"about": "In Å, with z along the outward normal. The atoms with lines are numbered, and the rest of the species and the slab's nearest atoms follow.", "cell_ang": [[10.891, 0.0, 0.0], [-3.63, 10.268, 0.0], [0.0, 0.0, 19.0]], "atoms": ["N1 0.00 0.00 0.00", "Mo2 1.37 -0.06 -1.68", "Mo3 4.11 -0.03 -1.79", "Mo4 -1.33 0.02 -1.70", "H -0.04 0.82 0.60", "H 0.04 -0.81 0.61", "H 2.85 0.89 -0.66", "Mo 3.20 -1.29 -3.93", "Mo 5.02 1.26 -3.93", "Mo -0.42 1.25 -3.92", "Mo 2.30 -2.59 -1.81", "Mo -2.25 2.56 -1.81", "Mo 0.47 -1.29 -3.92", "Mo 5.02 -2.58 -1.80", "Mo -4.04 -0.02 -1.80", "Mo 3.20 2.56 -1.78", "Mo -2.26 -1.30 -3.94", "Mo 2.31 1.26 -3.93", "Mo -0.43 -2.62 -1.84", "Mo 0.46 2.62 -1.85", "Mo 5.93 -1.30 -3.94", "Mo -3.14 1.26 -3.94", "Mo 5.94 2.54 -1.81", "Mo -3.16 -2.58 -1.80"]}, "run_times": ["the ground state of a slab in VASP, in PBEsol and then RPBE and then r²SCAN (68 atoms): 1,567 s on 16 vCPUs (AMD EPYC).", "a core hole of a slab in VASP, in PBEsol and then RPBE and then r²SCAN, 4 runs (68 atoms): 1,855 to 2,846 s each on 16 vCPUs (AMD EPYC)."]}